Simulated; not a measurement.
{"formula": "ZrTiRh2", "space_group": "P4/mmm", "property": "Bader charges", "method": {"name": "r²SCAN, with Bader's analysis of the density", "program": "our DFT code", "known_error": "In our tests on over 100 crystals, our DFT code's and VASP's mean charges of an element differed by 0.01 e in the median, and by about 0.3 e at most, in perchlorates, where our DFT code's match a calculation with all the electrons."}, "notes": ["A Bader charge is not an oxidation state: in a salt it's usually smaller, and in an alloy it also counts how the atoms share the space.", "Our own script averages the atoms' charges, and gives any maximum of the density on a bond between two like atoms of a non-metal or metalloid to those atoms.", "Electrons between the atoms, as in an electride, count as an atom's unless the density has a maximum there."], "values": {"mean_charges_e": {"Zr": 1.38, "Ti": 1.5, "Rh": -1.44}, "mean_basin_volumes_Å3": {"Zr": 14.3, "Ti": 9.1, "Rh": 20.4}}, "structure": {"cell": {"a": 3.017, "c": 7.065}, "sites": [["Zr", "1a", 0, 0, 0], ["Ti", "1b", 0, 0, 0.5], ["Rh", "2h", 0.5, 0.5, 0.2844]], "relaxed_in": "r²SCAN", "starting_structure": "a calculated one from the Alexandria database"}, "ground_state": {"method": "r²SCAN", "program": "our DFT code", "energy_above_hull_meV_per_atom": 55, "magnetic_order": "none"}, "notes_on_the_results": {"notes": ["The remaining notes are on the crystal's structure and ground state.", "The crystal lies 55 meV per atom above another structure of this formula, one built by analogy with a form of HfZrRh₂, in space group Cmcm."]}, "run_times": {"this_property": ["Our DFT code, r²SCAN single point with Bader charges (4 atoms, 3,388 k-points): 15 s on 4 vCPUs (Intel Xeon)."]}}